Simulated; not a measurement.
{"formula": "Sc2FeCo5B2", "space_group": "P4/mbm", "property": "a calculation that gave no result", "of": {"calculation": "magnetocrystalline anisotropy", "settings": {"functional": "r2SCAN", "self-consistent": false}}, "method": {"name": "magnetocrystalline anisotropy, for the crystal as relaxed in r²SCAN", "program": "dft"}, "notes": ["The remaining notes are on the crystal's structure and ground state.", "r²SCAN puts the magnetic metals Cr, Fe and Co too low in energy beside many of their compounds, so one that has been made can seem unstable, most of all where that element is among its competing phases.", "r²SCAN can give a metal moments that are too large, or that the real one lacks, and can choose the wrong order."], "structure": {"cell": {"a": 8.702, "c": 2.919}, "sites": [["Sc", "4g", 0.1767, 0.6767, 0], ["Fe", "2a", 0, 0, 0], ["Co", "2c", 0, 0.5, 0.5], ["Co", "8j", 0.067, 0.2186, 0.5], ["B", "4g", 0.379, 0.879, 0]], "relaxed_in": "r²SCAN", "starting_structure": "a calculated one from the Alexandria database"}, "ground_state": {"method": "r²SCAN", "program": "dft", "energy_above_hull_meV_per_atom": 2, "magnetic_order": "ferrimagnetic"}, "notes_on_the_results": {"notes": ["The anisotropy is not settled, since the spins' response to spin–orbit coupling comes out unstable. An unstable response may be the method's fault, or the calculated collinear order may be no minimum."]}, "run_times": {"this_calculation": ["r²SCAN single point with force-theorem magnetic anisotropy, stopped by an error, 3 runs (20 atoms, 162 k-points, spin-polarised): 57 s to 2.7 min each on 16 vCPUs (AMD EPYC), summing to 4.8 min."]}}